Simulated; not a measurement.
{"formula": "Ti4GeSi3", "space_group": "P2_1/m", "property": "phonon spectrum", "method": {"name": "harmonic phonons by finite displacements in r²SCAN", "program": "The DFT code for the forces and phonopy 4.13 for the interpolation, with our own scripts for the force constants and sums", "known_error": "In our tests on crystals that r²SCAN makes metals without moments, the entropy at 298 K was typically 2% from the measured one and at worst 13% too low (13 crystals), the highest optical frequency at Γ, without any longitudinal shift, typically 4% and at worst 14% (14), and the zone's boundary wasn't tested."}, "notes": ["The force constants are from frozen waves at 10 distinct wavevectors, on a superlattice that is at least 12 Å across.", "The electrons are smeared by 0.15 eV, which weakens any anomaly that comes from the Fermi surface.", "The sums over the modes are given whether or not the crystal survives to each temperature, and leave out anharmonicity, thermal expansion and the electrons' part.", "The k-points can move a metal's low modes far: in our tests a denser mesh raised one by half in one metal, and made a large imaginary one real in another.", "An instability that the Fermi surface causes between the calculated wavevectors could be missed, as could a weak one to a uniform strain.", "The Debye temperature is that of a Debye spectrum with the same mean frequency, and can lie far from the usual one, which rests on the sound waves.", "The dispersion's lines are in the reciprocal axes of the conventional cell, and run from Γ up to the wave that doubles the primitive cell. A point with * is interpolated, which is least sure for the lowest branches, and can make a real mode imaginary.", "Wavevectors q are in the reciprocal axes of the conventional cell."], "caution": "Some of these results are doubtful; see the notes after them.", "structure": {"cell": {"a": 5.018, "b": 3.649, "c": 13.133, "beta": 90.07}, "sites": [["Ti", "2e", 0.1252, 0.25, 0.0842], ["Ti", "2e", 0.1288, 0.25, 0.5871], ["Ti", "2e", 0.3662, 0.25, 0.8399], ["Ti", "2e", 0.3715, 0.25, 0.3413], ["Ge", "2e", 0.847, 0.25, 0.7737], ["Si", "2e", 0.6423, 0.25, 0.0223], ["Si", "2e", 0.6446, 0.25, 0.5214], ["Si", "2e", 0.8465, 0.25, 0.2735]], "relaxed_in": "r²SCAN", "starting_structure": "an ordered model of a disordered alloy, made by putting other elements into a structure from the Materials Project or the Crystallography Open Database and relaxing it with the learned potential PET-OMat"}, "values": {"has_imaginary_modes": false, "highest_frequency_cm-1": 464, "optical_frequencies_at_gamma_cm-1": [96, 110, 127, 140, 145, 149, 160, 171, 181, 187, 197, 200, 208, 218, 218, 232, 238, 240, 242, 248, 251, 262, 278, 280, 289, 295, 297, 340, 345, 348, 348, 351, 353, 358, 361, 380, 381, 387, 389, 392, 395, 412, 421, 452, 458], "frequencies_at_zone_boundary_cm-1": {"q = (0, 0, 1/2)": [54, 56, 68, 70, 83, 85, 137, 139, 172, 176, 179, 185, 189, 197, 199, 201, 203, 226, 230, 237, 242, 244, 246, 252, 270, 272, 283, 293, 294, 297, 343, 343, 346, 350, 350, 351, 359, 361, 380, 381, 390, 390, 392, 393, 412, 421, 452, 458], "q = (1/2, 0, 1/2)": [123, 126, 131, 134, 135, 139, 152, 154, 178, 179, 192, 195, 211, 219, 223, 225, 227, 232, 234, 240, 243, 250, 252, 264, 270, 270, 278, 284, 286, 287, 313, 320, 343, 345, 345, 348, 355, 358, 369, 370, 382, 384, 396, 397, 409, 417, 453, 459], "q = (1/2, 0, 0)": [124, 124, 129, 130, 131, 142, 154, 170, 174, 181, 192, 198, 199, 205, 214, 233, 236, 237, 238, 240, 244, 252, 256, 259, 268, 274, 274, 278, 283, 293, 313, 320, 340, 342, 349, 352, 356, 359, 367, 371, 380, 386, 391, 402, 409, 418, 453, 459], "q = (0, 1/2, 0)": [139, 139, 148, 148, 160, 160, 172, 172, 189, 189, 193, 193, 198, 198, 218, 218, 238, 238, 244, 244, 254, 254, 256, 256, 274, 274, 280, 280, 294, 294, 327, 327, 330, 330, 342, 342, 362, 362, 378, 378, 379, 379, 411, 411, 451, 451, 457, 457], "q = (0, 1/2, 1/2)": [140, 140, 148, 148, 159, 159, 172, 172, 185, 185, 191, 191, 209, 209, 221, 221, 230, 230, 236, 236, 256, 256, 265, 265, 272, 272, 281, 281, 292, 292, 327, 327, 330, 330, 341, 341, 364, 364, 378, 378, 379, 379, 411, 411, 451, 451, 457, 457], "q = (1/2, 1/2, 0)": [140, 140, 168, 168, 176, 176, 181, 181, 200, 200, 211, 211, 215, 215, 219, 219, 246, 246, 248, 248, 254, 254, 261, 261, 265, 265, 278, 278, 294, 294, 317, 317, 325, 325, 337, 337, 358, 358, 366, 366, 378, 378, 409, 409, 450, 450, 454, 454], "q = (1/2, 1/2, 1/2)": [142, 142, 163, 163, 176, 176, 179, 179, 206, 206, 211, 211, 217, 217, 223, 223, 238, 238, 244, 244, 253, 253, 262, 262, 271, 271, 276, 276, 295, 295, 318, 318, 324, 324, 335, 335, 358, 358, 368, 368, 377, 377, 409, 409, 450, 450, 454, 454]}, "dispersion_cm-1": {"(ζ, 0, 0)": {"ζ = 0": [0, 0, 0, 96, 110, 127, 140, 145, 149, 160, 171, 181, 187, 197, 200, 208, 218, 218, 232, 238, 240, 242, 248, 251, 262, 278, 280, 289, 295, 297, 340, 345, 348, 348, 351, 353, 358, 361, 380, 381, 387, 389, 392, 395, 412, 421, 452, 458], "ζ = 1/4*": [71, 73, 116, 121, 123, 135, 152, 168, 169, 172, 176, 183, 191, 199, 209, 214, 215, 218, 231, 236, 240, 242, 253, 260, 265, 278, 283, 287, 290, 293, 335, 337, 343, 346, 351, 353, 355, 360, 375, 375, 384, 388, 389, 398, 410, 419, 453, 458], "ζ = 1/2": [124, 124, 129, 130, 131, 142, 154, 170, 174, 181, 192, 198, 199, 205, 214, 233, 236, 237, 238, 240, 244, 252, 256, 259, 268, 274, 274, 278, 283, 293, 313, 320, 340, 342, 349, 352, 356, 359, 367, 371, 380, 386, 391, 402, 409, 418, 453, 459]}, "(0, ζ, 0)": {"ζ = 0": [0, 0, 0, 96, 110, 127, 140, 145, 149, 160, 171, 181, 187, 197, 200, 208, 218, 218, 232, 238, 240, 242, 248, 251, 262, 278, 280, 289, 295, 297, 340, 345, 348, 348, 351, 353, 358, 361, 380, 381, 387, 389, 392, 395, 412, 421, 452, 458], "ζ = 1/4*": [98, 110, 112, 116, 119, 136, 153, 162, 171, 182, 182, 190, 193, 200, 201, 214, 220, 225, 241, 241, 247, 250, 254, 265, 268, 274, 282, 283, 289, 290, 325, 333, 338, 339, 348, 352, 357, 368, 373, 377, 381, 384, 402, 404, 425, 432, 457, 463], "ζ = 1/2": [139, 139, 148, 148, 160, 160, 172, 172, 189, 189, 193, 193, 198, 198, 218, 218, 238, 238, 244, 244, 254, 254, 256, 256, 274, 274, 280, 280, 294, 294, 327, 327, 330, 330, 342, 342, 362, 362, 378, 378, 379, 379, 411, 411, 451, 451, 457, 457]}, "(0, 0, ζ)": {"ζ = 0": [0, 0, 0, 96, 110, 127, 140, 145, 149, 160, 171, 181, 187, 197, 200, 208, 218, 218, 232, 238, 240, 242, 248, 251, 262, 278, 280, 289, 295, 297, 340, 345, 348, 348, 351, 353, 358, 361, 380, 381, 387, 389, 392, 395, 412, 421, 452, 458], "ζ = 1/4*": [28, 35, 43, 79, 102, 119, 125, 148, 162, 166, 180, 184, 186, 194, 197, 204, 217, 228, 228, 231, 239, 242, 249, 260, 261, 277, 280, 291, 294, 297, 340, 346, 346, 349, 350, 353, 358, 361, 380, 381, 388, 390, 392, 394, 412, 421, 452, 458], "ζ = 1/2": [54, 56, 68, 70, 83, 85, 137, 139, 172, 176, 179, 185, 189, 197, 199, 201, 203, 226, 230, 237, 242, 244, 246, 252, 270, 272, 283, 293, 294, 297, 343, 343, 346, 350, 350, 351, 359, 361, 380, 381, 390, 390, 392, 393, 412, 421, 452, 458]}}, "density_of_states": {"bin_width_cm-1": 25, "percent_of_modes": [0, 0, 0, 1, 2, 6, 7, 9, 9, 9, 10, 9, 2, 10, 9, 7, 5, 2, 4]}, "mean_frequency_cm-1": 274, "mean_frequency_by_element_cm-1": {"Ti": 244, "Ge": 202, "Si": 338}, "debye_temperature_of_the_mean_frequency_K": 526, "widest_gap_cm-1": 16, "branch_groups": [{"branches": 30, "range_cm-1": [0, 297], "kinetic_energy_percent": {"Ti": 67, "Ge": 19, "Si": 14}}, {"branches": 18, "range_cm-1": [313, 464], "kinetic_energy_percent": {"Si": 76, "Ti": 22}}], "zero_point_energy_meV_per_atom": 51.0, "vibrational_free_energy_meV_per_atom": {"50 K": 51, "100 K": 50, "200 K": 40, "298 K": 22, "600 K": -73, "1000 K": -257}, "vibrational_entropy_J_per_K_mol_atoms": {"50 K": 0.7, "100 K": 4.2, "200 K": 13.7, "298 K": 21.6, "600 K": 37.6, "1000 K": 50.1}, "isochoric_heat_capacity_J_per_K_mol_atoms": {"50 K": 2.1, "100 K": 9.0, "200 K": 18.0, "298 K": 21.4, "600 K": 24.0, "1000 K": 24.6}, "isochoric_specific_heat_at_298_K_J_per_g_K": 0.491, "mean_on_site_force_constant_N_per_m": {"Ti": 183, "Ge": 199, "Si": 203}, "rms_displacement_along_one_axis_at_298_K_Å": {"Ti": 0.063, "Ge": 0.063, "Si": 0.065}, "rms_displacement_along_one_axis_at_0_K_Å": {"Ti": 0.04, "Ge": 0.036, "Si": 0.045}, "rms_displacement_by_axis_at_298_K_Å": {"Ti": {"a": 0.062, "b": 0.065, "c": 0.063}, "Ge": {"a": 0.063, "b": 0.06, "c": 0.066}, "Si": {"a": 0.065, "b": 0.06, "c": 0.068}}}, "ground_state": {"method": "r²SCAN", "program": "dft", "energy_above_hull_meV_per_atom": 14, "magnetic_order": "none"}, "notes_on_the_results": {"notes": ["The zone's boundary is listed only where a wave doubles the cell. The softest mode there has 53% of its kinetic energy on Ti, 24% on Si and 23% on Ge, and moves the atoms mostly along a.", "It's calculated as a metal, without LO–TO splitting, so if the real crystal has a gap, the top of each band of modes may be too low."]}, "run_times": {"this_property": ["r²SCAN single point, 177 runs: from 31 s (16 atoms, 384 k-points) to 14 min (64 atoms, 96 k-points) on 16 vCPUs, summing to 9.5 h.", "phonopy, phonon spectrum and thermal properties from given force constants (16 atoms): 3 s on 4 vCPUs (Intel Xeon).", "phonopy, phonon density of states from given force constants (16 atoms): 2 s on 4 vCPUs (Intel Xeon).", "phonopy, phonon dispersion from given force constants (16 atoms): 2 s on 4 vCPUs (Intel Xeon).", "Together these used 152 vCPU-hours."]}}